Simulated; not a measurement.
{"series": "Exchange of hydroxide, oxide or water for C₃H₄O₄, to give M(IV) with 1 × malonate, at a net charge of −2", "what_changes": "the element M", "about": "These values are gathered from the members' own records, and the series may have further members that aren't given here. A pair of members is compared in the methods that have both. The methods disagree on it if two put it in opposite orders, each by more than any stated margin, and it's otherwise too close to tell if one is within that margin. Signs are counted likewise. A percentage is null where the mean size is within the margin. Agreement between methods doesn't show that they're right.", "quantities": [{"quantity": "log₁₀ K of exchange, with 12 outer waters", "methods_and_checks": ["Single points in def2-TZVPD and SMD water, with any CCSD(T) in a local approximation (DLPNO) and near its basis limit, on B3LYP-D4's structures and vibrations of the lowest forms that a learned potential proposed, at 25 °C. Any CCSD(T) has ωB97M-V's outer waters. All methods share their arrangements, which scatter by about 6 kJ/mol a solute, so small differences between members may be chance. We found too few measured constants of this sort to check it. As a rough guide, this is the check of our binding constants. Against 553 binding constants that were measured, or follow from measured constants, ωB97M-V's values with 12 outer waters were 2.5 powers of ten off on average (50% of their mean size), with a mean error of +1.8.", {"for": ["Ti"], "about": "The local approximation can err more for a metal's oxo ions than for other species. On seven such reactions it was within 0.04 eV of canonical CCSD(T) for four, and off by 1.0, 2.2 and 2.3 powers of ten for the rest, the last being for HMnO₄'s pKa with no outer waters, which it puts at −2.0 against the canonical −4.3 (about 50% off)."}], "members": [{"member": "Si", "note": "[SiO₂(OH)₂]²⁻ + C₃H₄O₄ ⇌ [Si(C₃H₂O₄)(OH)₄]²⁻. Its record lists a doubt.", "ωB97M-V": 6.2, "PBE0-D3(BJ)": 3.3, "r²SCAN-D4": 2.6, "CCSD(T)": 5.7}, {"member": "Ti", "note": "[TiO(OH)₄]²⁻ + C₃H₄O₄ ⇌ [TiO(C₃H₂O₄)(OH)₂]²⁻ + 2 H₂O.", "ωB97M-V": 14.8, "PBE0-D3(BJ)": 15.4, "r²SCAN-D4": 13.7, "CCSD(T)": 15.4}, {"member": "Ge", "note": "[Ge(OH)₆]²⁻ + C₃H₄O₄ ⇌ [Ge(C₃H₂O₄)(OH)₄]²⁻ + 2 H₂O. Its record lists a doubt.", "ωB97M-V": 11.7, "PBE0-D3(BJ)": 11.6, "r²SCAN-D4": 8.6, "CCSD(T)": 15.2}, {"member": "Sn", "note": "[Sn(OH)₆]²⁻ + C₃H₄O₄ ⇌ [Sn(C₃H₂O₄)(OH)₄]²⁻ + 2 H₂O.", "ωB97M-V": 10.8, "PBE0-D3(BJ)": 11.1, "r²SCAN-D4": 9.3, "CCSD(T)": 10.9}, {"member": "Hf", "note": "[Hf(OH)₆]²⁻ + C₃H₄O₄ ⇌ [Hf(C₃H₂O₄)(OH)₄]²⁻ + 2 H₂O. Its record lists a doubt.", "ωB97M-V": 15.4, "PBE0-D3(BJ)": 15.9, "r²SCAN-D4": 14.5, "CCSD(T)": 15.6}], "agreement": {"margin": 0.5, "all methods": {"on_each_member's_sign": {"agree": 5, "disagree": 0}, "on_each_pair's_order": {"agree": 6, "disagree": 1, "too_close_to_tell": 3}}, "PBE0-D3(BJ) against ωB97M-V": {"on_each_member's_sign": {"agree": 5, "disagree": 0}, "on_each_pair's_order": {"agree": 8, "disagree": 0, "too_close_to_tell": 2}, "mean_difference": -0.32, "mean_absolute_difference_as_percent_of_the_mean_size": 7.5, "mean_absolute_difference_in_changes_between_members_as_percent_of_their_mean_size": 33.9}, "r²SCAN-D4 against ωB97M-V": {"on_each_member's_sign": {"agree": 5, "disagree": 0}, "on_each_pair's_order": {"agree": 9, "disagree": 1}, "mean_difference": -2.04, "mean_absolute_difference_as_percent_of_the_mean_size": 17.3, "mean_absolute_difference_in_changes_between_members_as_percent_of_their_mean_size": 33.0}, "CCSD(T) against ωB97M-V": {"on_each_member's_sign": {"agree": 5, "disagree": 0}, "on_each_pair's_order": {"agree": 7, "disagree": 0, "too_close_to_tell": 3}, "mean_difference": 0.78, "mean_absolute_difference_as_percent_of_the_mean_size": 8.3, "mean_absolute_difference_in_changes_between_members_as_percent_of_their_mean_size": 37.9}}}, {"quantity": "log₁₀ K of exchange, with no outer waters", "methods_and_checks": ["Single points in def2-TZVPD and SMD water, with any CCSD(T) in a local approximation (DLPNO) and near its basis limit, on B3LYP-D4's structures and vibrations of the lowest forms that a learned potential proposed, at 25 °C. Each species' form was chosen by ωB97M-V, allowing for outer waters, and so needn't be its lowest without them, or in another method. We found too few measured constants of this sort to check it. As a rough guide, this is the check of our binding constants. Against 553 binding constants that were measured, or follow from measured constants, ωB97M-V's values with no outer waters were 9.3 powers of ten off on average (185% of their mean size), with a mean error of +9.3.", {"for": ["Ti"], "about": "The local approximation can err more for a metal's oxo ions than for other species. On seven such reactions it was within 0.04 eV of canonical CCSD(T) for four, and off by 1.0, 2.2 and 2.3 powers of ten for the rest, the last being for HMnO₄'s pKa with no outer waters, which it puts at −2.0 against the canonical −4.3 (about 50% off)."}], "members": [{"member": "Si", "note": "[SiO₂(OH)₂]²⁻ + C₃H₄O₄ ⇌ [Si(C₃H₂O₄)(OH)₄]²⁻. Its record lists a doubt.", "ωB97M-V": 20.5, "PBE0-D3(BJ)": 21.1, "r²SCAN-D4": 22.1, "LC-ωPBE-D3(BJ)": 20.4, "CCSD(T)": 20.0}, {"member": "Ti", "note": "[TiO(OH)₄]²⁻ + C₃H₄O₄ ⇌ [TiO(C₃H₂O₄)(OH)₂]²⁻ + 2 H₂O.", "ωB97M-V": 20.5, "PBE0-D3(BJ)": 21.7, "r²SCAN-D4": 21.1, "LC-ωPBE-D3(BJ)": 21.9, "CCSD(T)": 21.1}, {"member": "Ge", "note": "[Ge(OH)₆]²⁻ + C₃H₄O₄ ⇌ [Ge(C₃H₂O₄)(OH)₄]²⁻ + 2 H₂O. Its record lists a doubt.", "ωB97M-V": 20.2, "PBE0-D3(BJ)": 22.2, "r²SCAN-D4": 20.6, "LC-ωPBE-D3(BJ)": 21.6, "CCSD(T)": 23.6}, {"member": "Sn", "note": "[Sn(OH)₆]²⁻ + C₃H₄O₄ ⇌ [Sn(C₃H₂O₄)(OH)₄]²⁻ + 2 H₂O.", "ωB97M-V": 16.8, "PBE0-D3(BJ)": 17.6, "r²SCAN-D4": 17.0, "LC-ωPBE-D3(BJ)": 17.8, "CCSD(T)": 17.0}, {"member": "Hf", "note": "[Hf(OH)₆]²⁻ + C₃H₄O₄ ⇌ [Hf(C₃H₂O₄)(OH)₄]²⁻ + 2 H₂O. Its record lists a doubt.", "ωB97M-V": 21.0, "PBE0-D3(BJ)": 22.3, "r²SCAN-D4": 21.6, "LC-ωPBE-D3(BJ)": 22.0, "CCSD(T)": 21.2}], "agreement": {"margin": 0.5, "all methods": {"on_each_member's_sign": {"agree": 5, "disagree": 0}, "on_each_pair's_order": {"agree": 4, "disagree": 3, "too_close_to_tell": 3}}, "PBE0-D3(BJ) against ωB97M-V": {"on_each_member's_sign": {"agree": 5, "disagree": 0}, "on_each_pair's_order": {"agree": 4, "disagree": 0, "too_close_to_tell": 6}, "mean_difference": 1.18, "mean_absolute_difference_as_percent_of_the_mean_size": 6.0, "mean_absolute_difference_in_changes_between_members_as_percent_of_their_mean_size": 37.9}, "r²SCAN-D4 against ωB97M-V": {"on_each_member's_sign": {"agree": 5, "disagree": 0}, "on_each_pair's_order": {"agree": 5, "disagree": 0, "too_close_to_tell": 5}, "mean_difference": 0.68, "mean_absolute_difference_as_percent_of_the_mean_size": 3.4, "mean_absolute_difference_in_changes_between_members_as_percent_of_their_mean_size": 34.5}, "LC-ωPBE-D3(BJ) against ωB97M-V": {"on_each_member's_sign": {"agree": 5, "disagree": 0}, "on_each_pair's_order": {"agree": 4, "disagree": 0, "too_close_to_tell": 6}, "mean_difference": 0.94, "mean_absolute_difference_as_percent_of_the_mean_size": 4.9, "mean_absolute_difference_in_changes_between_members_as_percent_of_their_mean_size": 39.1}, "CCSD(T) against ωB97M-V": {"on_each_member's_sign": {"agree": 5, "disagree": 0}, "on_each_pair's_order": {"agree": 4, "disagree": 1, "too_close_to_tell": 5}, "mean_difference": 0.78, "mean_absolute_difference_as_percent_of_the_mean_size": 4.9, "mean_absolute_difference_in_changes_between_members_as_percent_of_their_mean_size": 94.3}}}, {"quantity": "the product's shortest bond from the centre to that ligand, in Å", "methods_and_checks": ["B3LYP-D4 in C-PCM water, with no outer waters. Each species' form was chosen by ωB97M-V, allowing for outer waters, and so needn't be its lowest without them, or in another method."], "members": [{"member": "Si", "note": "In [Si(C₃H₂O₄)(OH)₄]²⁻.", "B3LYP-D4": 2.042}, {"member": "Ti", "note": "In [TiO(C₃H₂O₄)(OH)₂]²⁻.", "B3LYP-D4": 2.058}, {"member": "Ge", "note": "In [Ge(C₃H₂O₄)(OH)₄]²⁻.", "B3LYP-D4": 2.149}, {"member": "Sn", "note": "In [Sn(C₃H₂O₄)(OH)₄]²⁻.", "B3LYP-D4": 2.155}, {"member": "Hf", "note": "In [Hf(C₃H₂O₄)(OH)₄]²⁻.", "B3LYP-D4": 2.201}]}]}